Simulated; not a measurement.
{"material": "amorphous SiO₂/largely crystalline HfO₂ with an oxide layer of 75% Mg and 25% W", "family": "dipole layers between amorphous silica and largely crystalline hafnia", "design": {"dopant": "Mg", "codopant": "W", "share": 25}, "added_cations_1e14_per_cm2": {"Mg": 5.44, "W": 1.81}, "method": "Learned potentials made this structure. NEP89 quenched the two films, and PET-MAD relaxed them, and then, with every mass set to 25 u, melted the middle of the stack at 5000 K, held it at 3200 K for 4.5 ps, cooled it to 1400 K in 9 ps and then to 100 K, and relaxed it. r²SCAN at 500 eV (PAW, Γ point, dipole correction) then relaxed it for up to 12 steps, towards 0.12 eV/Å. Atoms tagged 0 stayed where the potentials put them, and those tagged 2 moved as one body. The undoped stacks' and crystalline oxides' values were calculated beforehand in the DFT code, with the same PAW files. A threshold shift is the vacuum step of a blank, which is the same stack with a layer of HfO₂, less this stack's.", "check_against_measurements": "This method missed its check: for six elements, differences between mean shifts were 0.32 V off, where 0.25 was allowed and predicting no change gives 0.44. That supports a large change's direction, and not its size. The other quantities are unchecked. No measured shift was compared for W.", "limits": "There is no silicon channel, gate metal or fixed charge, and the layer was put at the interface by hand. The potentials have no explicit long-range electrostatics. PET-MAD's energies favour large dipoles more than r²SCAN's do, so it probably exaggerates differences between layers. The slab's free faces can set its gap. The melt's height is fixed by an assumed volume for each oxide, which the added thickness mostly repeats.", "note": "This is one small glass. Its step scatters from glass to glass by 0.6 to 1.2 V, depending on the layer, so only the mean of many is a prediction. A state's shares are as the DFT code divides it among the atoms, and another division would give other shares.", "zero_of_the_shifts": "The blank only adds HfO₂ to HfO₂, which should shift nothing, yet its vacuum step lies 0.26 ± 0.05 V from that of the stack with no layer, for an unknown cause. So the zero of these shifts is unsure by about that much, and those from the blank were mostly more negative than the measured ones. This layer's mean shift is negative from the blank and positive from the stack with no layer, so the calculation doesn't show which way it moves a threshold.", "threshold_shift_of_all_cells_V": {"mean": -0.252, "standard_error": 0.067, "cells": 127, "mean_from_the_stack_with_no_layer": 0.016}, "r2SCAN": {"vacuum_step_hafnia_less_silica_eV": -2.173, "slab_gap_eV": 3.769, "highest_filled_state_shares": {"O": 0.95, "Si": 0.02, "Hf": 0.0, "Mg": 0.03, "W": 0.0}, "lowest_empty_state_shares": {"O": 0.38, "Si": 0.0, "Hf": 0.07, "Mg": 0.02, "W": 0.52}, "threshold_shift_V": 0.396, "largest_force_left_eV_per_angstrom": 0.086, "dopants": {"Mg": {"effective_coordination_number": 4.23, "oxygen_bond_angstrom": 2.04, "share_of_its_oxygens_on_Si": 0.65, "share_of_its_oxygens_on_Hf": 0.29}, "W": {"effective_coordination_number": 4.19, "oxygen_bond_angstrom": 1.805, "share_of_its_oxygens_on_Si": 0.11, "share_of_its_oxygens_on_Hf": 0.44}}, "Si_O_Si_bridges": 41, "oxygens_on_one_Si": 14, "O_O_bonds": 0}, "structure_from_the_learned_potentials": {"cell_angstrom": [10.5, 10.5, 29.0], "elements": "O O Si O Si Si Si O O O O Si O O O O O O O Si O Si O Si O Si Si O O Si O Si O O O O O Si O O Si O Si Si O O Si O O O O Si Si O O O Si O Si O O O O O O O O Si O Si Si O O O O O Hf O O Hf Hf Hf O O Hf O O O O O Hf O O Hf Hf Hf Hf O O O O O Hf O Hf O O O Hf O O O O O O O Hf Hf Hf Hf Hf O Hf Hf O O O O O O Hf O O Hf O O O Hf O O Hf O O O O O O O O Mg Mg O O Mg O Mg O W O O W Mg Mg O", "tags": "10101110010010010110101010010010010000111011101000000100111001110110001011212111111121122221121212111121122121122222111111212111111121111221111111111111111111111111", "positions_angstrom": [[3.638, 1.494, 10.04], [4.858, 1.587, 7.616], [4.762, 6.584, 9.488], [4.294, 5.002, 6.694], [0.544, 3.578, 11.396], [2.976, 0.907, 11.416], [1.923, 8.119, 13.598], [9.667, 4.363, 6.098], [8.791, 8.791, 8.242], [2.047, 3.87, 10.926], [9.619, 6.216, 7.762], [8.195, 3.984, 6.719], [3.996, 5.26, 9.96], [8.882, 0.385, 5.147], [7.023, 5.058, 6.363], [7.35, 4.951, 10.701], [2.601, 3.229, 5.882], [2.571, 2.682, 17.463], [9.536, 0.448, 9.66], [2.325, 1.642, 5.983], [1.802, 7.109, 14.825], [7.65, 1.052, 5.993], [1.476, 1.0, 15.735], [9.894, 7.629, 8.498], [1.676, 0.098, 10.826], [5.708, 5.776, 6.951], [1.197, 8.036, 6.222], [0.998, 7.644, 12.338], [0.794, 8.129, 7.82], [0.125, 5.529, 6.668], [4.969, 7.43, 10.871], [8.999, 10.402, 8.248], [2.305, 1.253, 7.586], [5.687, 6.433, 13.107], [0.942, 1.291, 5.241], [7.701, 0.554, 7.545], [5.988, 5.991, 8.538], [3.509, 1.893, 8.493], [2.715, 1.814, 12.731], [8.864, 7.326, 12.426], [3.434, 4.619, 11.319], [0.524, 9.231, 5.37], [4.392, 7.025, 12.423], [0.437, 0.123, 14.809], [0.547, 4.37, 19.825], [8.339, 3.732, 8.316], [8.898, 9.593, 16.869], [3.242, 3.494, 8.503], [4.696, 9.592, 7.059], [5.389, 7.23, 6.289], [7.774, 2.646, 5.94], [4.857, 0.524, 6.358], [4.173, 8.086, 6.967], [7.979, 2.576, 10.953], [3.883, 7.493, 8.461], [3.593, 0.827, 5.374], [8.377, 3.878, 10.01], [1.415, 9.624, 13.99], [10.051, 8.028, 11.678], [1.544, 5.079, 7.328], [6.196, 0.616, 5.46], [10.219, 1.311, 13.983], [4.077, 0.994, 14.991], [10.108, 7.566, 10.095], [0.556, 6.672, 5.602], [9.94, 9.693, 11.787], [3.166, 5.896, 12.301], [10.387, 0.167, 5.727], [2.803, 8.039, 6.106], [2.924, 4.26, 7.098], [0.076, 0.389, 10.9], [10.269, 0.291, 7.338], [5.019, 2.694, 20.576], [8.491, 1.006, 21.044], [6.082, 4.454, 22.029], [7.89, 4.543, 17.38], [1.807, 6.2, 23.006], [5.018, 6.202, 20.616], [2.566, 4.031, 15.012], [1.491, 6.119, 19.297], [6.416, 6.166, 17.42], [3.187, 0.718, 16.903], [7.688, 2.728, 15.772], [8.471, 7.912, 21.066], [9.492, 0.951, 22.784], [7.624, 9.697, 19.502], [0.486, 0.884, 19.765], [6.08, 0.953, 22.036], [8.278, 2.701, 23.13], [3.137, 7.952, 22.967], [6.97, 6.206, 21.411], [7.206, 5.901, 15.478], [5.424, 4.526, 18.117], [1.807, 9.697, 23.009], [4.056, 7.924, 21.105], [6.971, 2.702, 21.411], [1.569, 2.674, 19.224], [8.276, 6.196, 23.126], [7.537, 6.29, 19.343], [3.527, 8.224, 13.151], [5.515, 7.852, 18.215], [2.112, 9.491, 17.396], [9.494, 4.452, 22.771], [6.131, 9.696, 14.037], [6.351, 2.887, 17.337], [3.133, 0.95, 22.957], [0.056, 2.694, 22.068], [7.545, 2.586, 19.272], [6.971, 9.704, 21.414], [8.46, 4.422, 20.996], [2.557, 6.251, 21.149], [8.276, 9.698, 23.137], [0.055, 6.199, 22.07], [0.054, 9.697, 22.079], [6.08, 7.953, 22.038], [0.767, 4.447, 23.844], [4.049, 4.453, 21.058], [4.024, 0.973, 21.054], [6.034, 9.847, 18.13], [9.093, 4.387, 19.026], [3.504, 4.485, 16.896], [8.09, 8.214, 17.22], [9.492, 7.952, 22.78], [9.051, 7.801, 19.111], [3.135, 4.453, 22.956], [2.229, 6.15, 17.44], [2.971, 0.8, 19.153], [2.624, 9.679, 21.146], [5.301, 1.222, 17.832], [2.992, 4.465, 19.249], [3.562, 7.826, 17.27], [5.119, 9.765, 20.253], [0.767, 0.952, 23.853], [9.037, 1.029, 19.076], [3.048, 7.925, 19.251], [9.907, 9.681, 18.21], [0.501, 7.963, 19.807], [1.806, 2.699, 23.004], [0.766, 7.946, 23.851], [4.522, 9.576, 16.745], [1.52, 9.665, 19.303], [10.011, 2.663, 18.339], [5.005, 3.421, 15.905], [2.544, 2.62, 21.104], [4.224, 10.438, 11.943], [4.542, 3.747, 12.103], [9.992, 6.144, 18.452], [4.59, 6.279, 16.438], [5.991, 1.867, 13.219], [7.329, 6.332, 12.115], [1.169, 5.344, 14.349], [7.854, 0.316, 17.252], [7.914, 4.011, 13.45], [9.021, 2.329, 12.767], [9.958, 4.24, 10.391], [1.408, 2.494, 14.145], [9.92, 4.743, 15.343], [8.198, 4.412, 15.218], [0.426, 3.928, 12.975], [0.078, 1.956, 11.431], [5.03, 0.404, 13.555], [6.459, 3.459, 11.874], [4.206, 3.254, 14.048], [9.775, 9.736, 15.563]]}, "structure_after_r2SCAN": {"cell_angstrom": [10.5, 10.5, 29.0], "elements": "O O Si O Si Si Si O O O O Si O O O O O O O Si O Si O Si O Si Si O O Si O Si O O O O O Si O O Si O Si Si O O Si O O O O Si Si O O O Si O Si O O O O O O O O Si O Si Si O O O O O Hf O O Hf Hf Hf O O Hf O O O O O Hf O O Hf Hf Hf Hf O O O O O Hf O Hf O O O Hf O O O O O O O Hf Hf Hf Hf Hf O Hf Hf O O O O O O Hf O O Hf O O O Hf O O Hf O O O O O O O O Mg Mg O O Mg O Mg O W O O W Mg Mg O", "tags": "10101110010010010110101010010010010000111011101000000100111001110110001011212111111121122221121212111121122121122222111111212111111121111221111111111111111111111111", "positions_angstrom": [[3.655, 1.483, 10.022], [4.858, 1.587, 7.616], [4.745, 6.554, 9.467], [4.294, 5.002, 6.694], [0.458, 3.477, 11.417], [2.942, 0.702, 11.239], [1.912, 7.825, 13.511], [9.667, 4.363, 6.098], [8.791, 8.791, 8.242], [1.94, 3.835, 10.905], [9.619, 6.216, 7.762], [8.195, 3.984, 6.719], [3.893, 5.28, 9.915], [8.882, 0.385, 5.147], [7.023, 5.058, 6.363], [7.259, 4.816, 10.7], [2.601, 3.229, 5.882], [2.335, 1.898, 17.22], [9.465, 0.394, 9.687], [2.325, 1.642, 5.983], [1.912, 6.814, 14.797], [7.65, 1.052, 5.993], [1.102, 0.533, 15.591], [9.894, 7.629, 8.498], [1.653, -0.017, 10.552], [5.708, 5.776, 6.951], [1.197, 8.036, 6.222], [0.947, 7.314, 12.317], [0.794, 8.129, 7.82], [0.125, 5.529, 6.668], [5.036, 7.32, 10.884], [8.999, 10.402, 8.248], [2.305, 1.253, 7.586], [5.7, 6.342, 13.133], [0.942, 1.291, 5.241], [7.701, 0.554, 7.545], [5.988, 5.991, 8.538], [3.509, 1.893, 8.493], [2.639, 1.51, 12.607], [8.784, 7.266, 12.349], [3.349, 4.56, 11.245], [0.524, 9.231, 5.37], [4.424, 6.892, 12.41], [0.144, -0.302, 14.575], [0.178, 3.612, 19.433], [8.339, 3.732, 8.316], [8.55, 8.971, 16.425], [3.242, 3.494, 8.503], [4.696, 9.592, 7.059], [5.389, 7.23, 6.289], [7.774, 2.646, 5.94], [4.857, 0.524, 6.358], [4.173, 8.086, 6.967], [7.832, 2.393, 10.76], [3.883, 7.493, 8.461], [3.593, 0.827, 5.374], [8.291, 3.773, 9.981], [1.281, 9.268, 13.878], [10.046, 7.868, 11.643], [1.544, 5.079, 7.328], [6.196, 0.616, 5.46], [9.972, 0.913, 13.752], [3.822, 0.235, 14.72], [10.127, 7.457, 10.07], [0.556, 6.672, 5.602], [10.048, 9.534, 11.723], [3.183, 5.81, 12.282], [10.387, 0.167, 5.727], [2.803, 8.039, 6.106], [2.924, 4.26, 7.098], [0.091, 0.264, 10.822], [10.269, 0.291, 7.338], [4.609, 1.882, 20.168], [8.086, 0.188, 20.634], [5.677, 3.647, 21.603], [7.502, 3.728, 17.073], [1.402, 5.394, 22.58], [4.62, 5.398, 20.19], [2.341, 3.457, 14.832], [1.09, 5.374, 18.852], [5.99, 5.336, 17.122], [2.879, -0.046, 16.569], [7.444, 2.028, 15.404], [8.078, 7.133, 20.635], [9.087, 0.145, 22.358], [7.236, 8.916, 19.075], [0.106, 0.094, 19.373], [5.675, 0.147, 21.61], [7.873, 1.895, 22.704], [2.732, 7.145, 22.541], [6.565, 5.4, 20.985], [6.954, 5.222, 15.271], [5.093, 3.656, 17.836], [1.402, 8.891, 22.584], [3.645, 7.123, 20.651], [6.565, 1.896, 20.985], [1.161, 1.88, 18.842], [7.871, 5.389, 22.7], [7.159, 5.532, 18.946], [3.518, 8.095, 13.134], [5.163, 7.05, 17.837], [1.704, 8.776, 16.966], [9.089, 3.645, 22.345], [6.153, 9.327, 13.678], [6.047, 2.023, 16.938], [2.728, 0.143, 22.531], [-0.35, 1.887, 21.642], [7.176, 1.793, 18.907], [6.565, 8.897, 20.988], [8.053, 3.639, 20.588], [2.143, 5.471, 20.727], [7.87, 8.891, 22.711], [-0.35, 5.393, 21.644], [-0.351, 8.891, 21.653], [5.674, 7.147, 21.612], [0.362, 3.64, 23.418], [3.656, 3.654, 20.644], [3.643, 0.147, 20.636], [5.742, 8.948, 17.588], [8.739, 3.626, 18.66], [3.217, 3.686, 16.697], [7.628, 7.657, 16.753], [9.087, 7.145, 22.354], [8.648, 7.078, 18.681], [2.73, 3.647, 22.53], [1.716, 5.29, 16.937], [2.604, -0.031, 18.776], [2.209, 8.847, 20.726], [4.974, 0.354, 17.43], [2.612, 3.777, 18.845], [3.061, 7.042, 16.68], [4.703, 8.923, 19.889], [0.362, 0.145, 23.427], [8.662, 0.262, 18.687], [2.6, 7.086, 18.743], [9.536, 8.928, 17.776], [0.069, 7.21, 19.391], [1.401, 1.892, 22.578], [0.361, 7.14, 23.425], [4.134, 8.732, 16.317], [1.143, 8.879, 18.872], [9.642, 1.901, 17.968], [4.713, 2.645, 15.603], [2.142, 1.838, 20.682], [4.096, 10.092, 11.627], [4.426, 3.604, 11.964], [9.578, 5.394, 18.045], [4.204, 5.454, 16.125], [5.647, 1.493, 13.026], [7.237, 6.3, 11.985], [1.006, 4.926, 14.612], [7.544, -0.296, 16.856], [7.791, 3.5, 13.254], [8.783, 1.889, 12.485], [9.845, 4.113, 10.44], [1.143, 2.102, 13.968], [9.703, 4.12, 15.322], [7.995, 3.757, 15.045], [0.358, 3.756, 12.991], [0.07, 1.818, 11.4], [4.876, -0.1, 13.294], [6.324, 3.262, 11.75], [3.942, 2.744, 13.727], [9.467, 9.196, 15.152]]}, "run_times": ["melt and quench of 2 cells with the learned potential PET-MAD, 64 runs (164 atoms): 1,999 to 5,488 s each on 4 vCPUs (AMD EPYC, Intel Xeon).", "r²SCAN relaxation, 128 runs (164 atoms): 104 to 896 s each on 16 vCPUs (AMD EPYC, Intel Xeon).", "HSE06 single point, 4 runs (164 atoms): 408 to 715 s each on 16 vCPUs (AMD EPYC, Intel Xeon)."]}